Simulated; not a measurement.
{"formula": "Ga2Se3", "space_group": "Cc", "property": "vacancy", "of": {"defect": "Se vacancy", "site": ["Se", "4a", 0.1342, 0.4146, 0.3631], "charge": 0}, "method": {"name": "r²SCAN supercell, relaxed in a fixed cell", "program": "our DFT code", "known_error": "In 25 pure metals the vacancy's energy was 0.3 eV from the measured one on average and up to 1.1 eV off, and five vacancies other than O's in compounds with a gap were 0.2 to 1.1 eV too low; no alloy or metallic compound was checked, and of magnetic compounds only two oxides, whose O vacancies were 0.3 and 0.9 eV too high."}, "notes": ["It is in a supercell of 60 atoms that repeats every 11.8 Å.", "In the compound the chemical potential of Se is at most its element's, and wherever it is lower, the vacancy costs less by as much.", "Only the neutral defect was calculated, though in a crystal with a gap a charged one may cost less.", "An element's sites are numbered in the order in which the structure lists them.", "The remaining notes are on the crystal's structure and ground state.", "The gap in r²SCAN is typically 20 to 30% too narrow, by our tests."], "caution": "The crystal's structure or ground state is in some doubt; see the notes after the results.", "values": {"formation_energy_with_its_atom_put_in_its_element_eV": 1.69, "the_same_with_no_atom_moved_eV": 2.65, "element_as": "trigonal Se (space group P3_121)", "change_of_net_moment_muB": 0.0}, "structure": {"cell": {"a": 6.727, "b": 11.829, "c": 6.696, "beta": 108.6}, "sites": [["Ga", "4a", 0, 0.085, 0], ["Ga", "4a", 0.032, 0.2514, 0.5036], ["Se", "4a", 0.1342, 0.4146, 0.3631], ["Se", "4a", 0.145, 0.2565, 0.8898], ["Se", "4a", 0.1617, 0.0782, 0.3849]], "relaxed_in": "r²SCAN", "starting_structure": "a measured one from the Crystallography Open Database"}, "ground_state": {"method": "r²SCAN", "program": "our DFT code", "energy_above_hull_meV_per_atom": 0, "magnetic_order": "none"}, "notes_on_the_results": {"notes": ["Of the sites that DFT relaxed, the cheapest is Se1.", "Relaxing moves the nearest atoms: 2 Ga by 0.40 Å inwards on average. The only distance that shortens by 0.4 Å or more, to under 3.6 Å, is Ga–Ga, from 3.70 to 2.63 Å.", "The crystal's gap in r²SCAN is 1.62 eV, and the vacancy leaves no level deep in it, and no free electrons or holes. Its filled levels lie in the valence band or near it, so any electrons that it frees lie that low, which doesn't rule out a deep donor.", "A learned potential (PET-OMat) gave DFT its first guess, and found no other low minimum by pushing the atoms around this vacancy. From the undistorted crystal, DFT reached the same energy. Further sites were relaxed only with that potential, which puts Se3 and Se2 higher, though it can misrank them.", "The remaining notes are on the crystal's structure and ground state.", "Only estimates put some other structures of this formula higher, so one may still be lower. They rest partly on a stored DFT result in VASP's r²SCAN, shifted by a fit to the scale of our DFT code's r²SCAN, and partly on a structure that a learned potential relaxed, and DFT didn't."]}, "run_times": {"this_property": ["The learned potential PET-OMat, relaxations of a supercell with a vacancy (59 atoms, 3 defect positions): 43 s on 16 vCPUs (AMD EPYC).", "Our DFT code, r²SCAN relaxation in a fixed cell, 2 runs (6 k-points): 59 s (59 atoms, 5 steps) and 61 s (60 atoms, 6 steps) on 16 vCPUs (AMD EPYC).", "Our DFT code, r²SCAN relaxation in a fixed cell (59 atoms, 6 k-points, 9 steps): 5 s on one H100 GPU.", "Our DFT code, r²SCAN single point, 4 runs (59 atoms): from 35 s to 53 s (both of those: 6 k-points, spin-polarised) on 16 vCPUs (AMD EPYC), summing to 3.2 min.", "Our DFT code, r²SCAN single point, 4 runs: from 8 s (10 atoms, 36 k-points) to 4.9 min (59 atoms, 6 k-points, spin-polarised) on 4 vCPUs, summing to 6.0 min.", "Together these used 2.0 vCPU-hours and 5 s of an H100.", "Its runs, timed or not, include those on the perfect crystal, but not any shared ones behind its element's energy."]}}